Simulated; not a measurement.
{"formula": "NbSbO4", "space_group": "Cm", "property": "effective masses", "method": {"name": "r²SCAN without spin–orbit coupling or phonons, as the bare bands' conductivity masses, averaged over each edge's carriers at 300 K", "program": "The DFT code and BoltzTraP2 26.3.1", "known_error": "In our tests against HSE06 with spin–orbit coupling, r²SCAN's mean masses were 8% off for the electrons of 12 semiconductors and 13% off for the holes of nine, which were mostly too light."}, "notes": ["A carrier's mass is the harmonic mean over directions.", "The distance to the next band is the least at one k-point, among the states within 0.1 eV of the edge.", "Coordinates of k are in the reciprocal axes of the conventional cell.", "The remaining notes are on the crystal's structure and ground state.", "The gap in r²SCAN is typically 20 to 30% too narrow, by our tests."], "values": {"electron_mass_mₑ": 1.0, "electron_masses_by_direction_mₑ": {"along b": 0.69, "along c": 0.75, "normal to the bc plane": 7.5}, "electron_density_of_states_mass_mₑ": 1.4, "effective_density_of_conduction_states_at_300_K_per_cm3": 4.2e+19, "conduction_bottom_at": "Γ", "distance_to_the_next_conduction_band_eV": 0.65, "hole_mass_mₑ": 2.2, "hole_masses_by_direction_mₑ": {"at 3° from c": 0.93, "along b": 3.9, "at 3° from the normal to the bc plane": 17}, "hole_density_of_states_mass_mₑ": 4.5, "effective_density_of_valence_states_at_300_K_per_cm3": 2.4e+20, "valence_top_at": "zone-boundary point k = (1, 0, −0.5)", "distance_to_the_next_valence_band_eV": 0.74}, "structure": {"cell": {"a": 11.539, "b": 3.87, "c": 4.136, "beta": 93.16}, "sites": [["Nb", "2a", 0, 0, 0], ["Sb", "2a", 0.2919, 0, 0.6607], ["O", "2a", -0.0001, 0, 0.4308], ["O", "2a", 0.1609, 0, 0.9525], ["O", "2a", 0.4581, 0, 0.9196], ["O", "2a", 0.8236, 0, 0.8555]], "relaxed_in": "r²SCAN", "starting_structure": "a calculated one from the Alexandria database"}, "ground_state": {"method": "r²SCAN", "program": "dft", "energy_above_hull_meV_per_atom": 66, "magnetic_order": "none"}, "notes_on_the_results": {"notes": ["The remaining notes are on the crystal's structure and ground state.", "The crystal lies 66 meV per atom above another structure of this formula, a measured one (COD 1530606) in space group Pna2_1."]}, "run_times": {"this_property": ["r²SCAN single point with band energies, 5 runs (6 atoms, 100 k-points): from 13 s (bands at 164 k-points) to 17 s (bands at 320 k-points) on 4 vCPUs (AMD EPYC), summing to 71 s.", "BoltzTraP2, band interpolation and Boltzmann transport (6 atoms, 2 bands, 688 irreducible k-points): 11 s on 4 vCPUs (AMD EPYC).", "Together these used 5.5 vCPU-minutes."]}}